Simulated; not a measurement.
{"material": "amorphous SiO₂/largely crystalline HfO₂ with an oxide layer of 75% Be and 25% Ga", "family": "dipole layers between amorphous silica and largely crystalline hafnia", "design": {"dopant": "Ga", "codopant": "Be", "share": 75}, "added_cations_1e14_per_cm2": {"Be": 5.44, "Ga": 1.81}, "method": "Learned potentials made this structure. NEP89 quenched the two films, and PET-MAD relaxed them, and then, with every mass set to 25 u, melted the middle of the stack at 5000 K, held it at 3200 K for 4.5 ps, cooled it to 1400 K in 9 ps and then to 100 K, and relaxed it. r²SCAN at 500 eV (PAW, Γ point, dipole correction) then relaxed it for up to 12 steps, towards 0.12 eV/Å. Atoms tagged 0 stayed where the potentials put them, and those tagged 2 moved as one body. The undoped stacks' and crystalline oxides' values were calculated beforehand in the DFT code, with the same PAW files. A threshold shift is the vacuum step of a blank, which is the same stack with a layer of HfO₂, less this stack's.", "check_against_measurements": "This method missed its check: for six elements, differences between mean shifts were 0.32 V off, where 0.25 was allowed and predicting no change gives 0.44. That supports a large change's direction, and not its size. The other quantities are unchecked. No measured shift was compared for Be. No measured shift was compared for Ga.", "limits": "There is no silicon channel, gate metal or fixed charge, and the layer was put at the interface by hand. The potentials have no explicit long-range electrostatics. PET-MAD's energies favour large dipoles more than r²SCAN's do, so it probably exaggerates differences between layers. The slab's free faces can set its gap. The melt's height is fixed by an assumed volume for each oxide, which the added thickness mostly repeats.", "note": "This is one small glass. Its step scatters from glass to glass by 0.6 to 1.2 V, depending on the layer, so only the mean of many is a prediction. A state's shares are as the DFT code divides it among the atoms, and another division would give other shares.", "zero_of_the_shifts": "The blank only adds HfO₂ to HfO₂, which should shift nothing, yet its vacuum step lies 0.26 ± 0.05 V from that of the stack with no layer, for an unknown cause. So the zero of these shifts is unsure by about that much, and those from the blank were mostly more negative than the measured ones.", "threshold_shift_of_all_cells_V": {"mean": 0.144, "standard_error": 0.078, "cells": 127, "mean_from_the_stack_with_no_layer": 0.412}, "r2SCAN": {"vacuum_step_hafnia_less_silica_eV": -1.967, "slab_gap_eV": 3.345, "highest_filled_state_shares": {"O": 0.94, "Si": 0.02, "Hf": 0.0, "Be": 0.04, "Ga": 0.0}, "lowest_empty_state_shares": {"O": 0.41, "Si": 0.0, "Hf": 0.59, "Be": 0.0, "Ga": 0.0}, "threshold_shift_V": 0.109, "largest_force_left_eV_per_angstrom": 0.113, "dopants": {"Be": {"effective_coordination_number": 3.22, "oxygen_bond_angstrom": 1.588, "share_of_its_oxygens_on_Si": 0.5, "share_of_its_oxygens_on_Hf": 0.62}, "Ga": {"effective_coordination_number": 3.92, "oxygen_bond_angstrom": 1.857, "share_of_its_oxygens_on_Si": 0.38, "share_of_its_oxygens_on_Hf": 0.62}}, "Si_O_Si_bridges": 42, "oxygens_on_one_Si": 12, "O_O_bonds": 0}, "structure_from_the_learned_potentials": {"cell_angstrom": [10.5, 10.5, 28.0], "elements": "O O Si O Si O O O O O Si Si O O O O O O O Si O O Si O O O O O Si O O O O Si O Si O Si O O Si O O O Si O O O Si O Si Si Si Si Si O O O O O O O O O Si Si Si Si O Si O Si Hf O O O Hf Hf O O O O O O Hf Hf O O O O O O O O O O O O O O O Hf Hf O O Hf Hf O O Hf Hf O O O Hf O O Hf Hf Hf O Hf O O O O O Hf O O Hf Hf O Hf O O O O Hf Hf O O Hf Hf Be Be O O O O Be O Be O O Be Be O O Ga Ga", "tags": "00010011011110000011101100110101000001010110010010111111110011111000000011221221212122212111122122222211211112222122112211212112221121111212111211111111111111111", "positions_angstrom": [[3.497, 2.172, 6.317], [4.709, 10.22, 8.644], [0.591, 2.062, 8.679], [7.482, 2.562, 9.512], [2.102, 1.363, 6.327], [1.678, 7.81, 5.219], [0.702, 1.866, 10.394], [3.398, 4.548, 12.336], [9.574, 1.588, 8.335], [8.603, 0.302, 10.444], [6.719, 3.964, 9.778], [8.985, 5.198, 11.463], [5.378, 3.801, 10.66], [1.025, 2.388, 5.662], [9.637, 4.157, 6.41], [4.038, 8.484, 5.871], [7.383, 0.137, 8.286], [5.687, 0.768, 6.477], [4.613, 8.726, 10.791], [4.803, 4.936, 11.689], [9.778, 6.354, 10.633], [10.448, 8.305, 8.952], [4.52, 1.035, 9.6], [7.639, 4.947, 10.648], [1.365, 6.654, 7.6], [8.922, 6.267, 8.031], [8.135, 8.169, 9.905], [2.362, 7.78, 9.866], [2.509, 8.99, 5.977], [7.3, 0.134, 14.428], [2.26, 10.498, 5.452], [1.379, 2.979, 12.774], [4.19, 7.248, 8.248], [8.236, 1.189, 9.154], [9.948, 6.637, 5.684], [6.011, 10.142, 7.618], [7.526, 5.428, 5.99], [3.981, 7.507, 9.899], [5.747, 3.474, 6.392], [2.142, 8.02, 14.354], [4.978, 2.168, 6.932], [8.536, 5.473, 13.0], [9.909, 3.9, 11.304], [4.911, 2.234, 8.575], [9.001, 5.64, 6.539], [6.949, 9.335, 11.894], [5.216, 6.1, 6.352], [1.629, 1.094, 7.876], [0.124, 2.602, 11.878], [0.963, 3.523, 8.039], [5.422, 9.828, 11.662], [9.306, 7.196, 9.321], [3.164, 7.71, 15.592], [2.892, 3.361, 13.352], [7.211, 4.908, 13.837], [4.506, 6.222, 10.718], [4.8, 10.174, 13.137], [9.63, 1.649, 12.664], [6.573, 4.87, 8.445], [2.074, 9.091, 7.53], [9.457, 9.25, 12.223], [5.543, 0.722, 10.825], [4.885, 0.605, 15.647], [6.683, 2.632, 17.25], [8.337, 9.31, 11.039], [6.244, 4.941, 6.838], [4.938, 7.596, 6.88], [1.471, 7.997, 8.525], [6.199, 8.6, 7.152], [1.042, 6.544, 6.001], [1.518, 5.007, 5.717], [0.704, 3.779, 6.437], [10.006, 8.147, 18.863], [4.728, 10.306, 19.078], [6.331, 6.511, 20.966], [9.831, 3.988, 20.776], [5.902, 4.312, 18.324], [8.081, 5.395, 21.258], [8.076, 9.274, 22.711], [9.002, 1.404, 16.593], [6.331, 3.986, 20.774], [9.91, 9.604, 17.526], [2.83, 6.51, 20.967], [8.988, 4.369, 16.696], [4.58, 5.396, 21.258], [1.079, 0.148, 21.243], [8.084, 6.836, 22.778], [7.934, 4.949, 19.013], [9.83, 1.267, 20.958], [4.674, 2.654, 18.763], [9.956, 6.44, 17.805], [6.229, 6.634, 17.508], [0.425, 2.717, 18.505], [4.578, 9.275, 22.715], [4.58, 6.835, 22.781], [1.126, 5.297, 19.248], [6.328, 9.239, 20.762], [4.578, 4.022, 22.727], [9.83, 6.513, 20.956], [4.578, 1.58, 22.772], [9.831, 9.242, 20.76], [6.331, 7.985, 22.348], [2.776, 6.216, 18.433], [4.13, 7.856, 18.678], [2.83, 9.236, 20.761], [8.118, 6.379, 16.863], [9.894, 4.498, 18.548], [3.119, 1.025, 17.449], [5.909, 5.121, 12.88], [1.079, 5.396, 21.256], [9.831, 7.983, 22.343], [1.081, 4.022, 22.728], [1.08, 1.579, 22.774], [2.536, 6.534, 16.525], [2.83, 7.985, 22.348], [2.829, 1.262, 20.956], [1.175, 0.184, 19.158], [5.387, 1.076, 17.529], [9.83, 2.729, 22.356], [6.33, 2.728, 22.354], [3.775, 2.058, 13.106], [9.848, 0.963, 18.411], [8.079, 4.021, 22.73], [8.025, 7.842, 18.819], [2.828, 3.986, 20.772], [4.463, 5.34, 19.224], [2.445, 0.283, 14.608], [4.578, 0.146, 21.242], [1.075, 6.834, 22.778], [6.33, 1.263, 20.96], [8.398, 9.866, 16.06], [2.624, 2.62, 18.693], [8.08, 1.58, 22.776], [2.844, 9.492, 18.527], [2.659, 4.126, 17.544], [6.622, 9.838, 17.285], [1.535, 7.927, 18.781], [1.079, 9.274, 22.714], [1.172, 9.592, 13.724], [8.08, 0.149, 21.242], [4.663, 7.278, 15.292], [8.468, 7.961, 15.831], [6.106, 8.452, 18.685], [2.83, 2.728, 22.352], [5.688, 0.174, 14.369], [1.97, 0.908, 10.959], [4.925, 4.743, 16.564], [8.185, 0.467, 19.224], [2.872, 3.888, 14.852], [3.099, 9.15, 16.508], [3.436, 4.374, 16.142], [7.513, 3.379, 14.331], [3.314, 0.194, 15.89], [3.071, 1.258, 10.099], [2.017, 0.016, 12.177], [5.503, 6.155, 15.973], [3.329, 0.63, 13.243], [6.978, 5.777, 15.205], [9.956, 10.089, 14.666], [8.066, 2.915, 15.995], [8.804, 0.191, 13.292]]}, "structure_after_r2SCAN": {"cell_angstrom": [10.5, 10.5, 28.0], "elements": "O O Si O Si O O O O O Si Si O O O O O O O Si O O Si O O O O O Si O O O O Si O Si O Si O O Si O O O Si O O O Si O Si Si Si Si Si O O O O O O O O O Si Si Si Si O Si O Si Hf O O O Hf Hf O O O O O O Hf Hf O O O O O O O O O O O O O O O Hf Hf O O Hf Hf O O Hf Hf O O O Hf O O Hf Hf Hf O Hf O O O O O Hf O O Hf Hf O Hf O O O O Hf Hf O O Hf Hf Be Be O O O O Be O Be O O Be Be O O Ga Ga", "tags": "00010011011110000011101100110101000001010110010010111111110011111000000011221221212122212111122122222211211112222122112211212112221121111212111211111111111111111", "positions_angstrom": [[3.497, 2.172, 6.317], [4.709, 10.22, 8.644], [0.591, 2.062, 8.679], [7.49, 2.561, 9.511], [2.102, 1.363, 6.327], [1.678, 7.81, 5.219], [0.684, 1.86, 10.378], [3.348, 4.464, 12.239], [9.574, 1.588, 8.335], [8.583, 0.301, 10.446], [6.727, 3.959, 9.766], [8.989, 5.215, 11.438], [5.382, 3.772, 10.631], [1.025, 2.388, 5.662], [9.637, 4.157, 6.41], [4.038, 8.484, 5.871], [7.383, 0.137, 8.286], [5.687, 0.768, 6.477], [4.624, 8.687, 10.754], [4.752, 4.898, 11.627], [9.762, 6.402, 10.643], [10.448, 8.305, 8.952], [4.519, 1.035, 9.595], [7.65, 4.937, 10.63], [1.365, 6.654, 7.6], [8.922, 6.267, 8.031], [8.113, 8.178, 9.867], [2.352, 7.769, 9.863], [2.509, 8.99, 5.977], [7.218, 0.181, 14.325], [2.26, 10.498, 5.452], [1.339, 2.894, 12.742], [4.19, 7.248, 8.248], [8.236, 1.189, 9.154], [9.948, 6.637, 5.684], [6.011, 10.142, 7.618], [7.526, 5.428, 5.99], [3.963, 7.483, 9.881], [5.747, 3.474, 6.392], [2.062, 8.001, 14.193], [4.978, 2.168, 6.932], [8.504, 5.463, 12.968], [9.964, 3.959, 11.251], [4.911, 2.234, 8.575], [9.001, 5.64, 6.539], [6.942, 9.313, 11.876], [5.216, 6.1, 6.352], [1.629, 1.094, 7.876], [0.078, 2.612, 11.83], [0.963, 3.523, 8.039], [5.409, 9.792, 11.629], [9.297, 7.209, 9.306], [3.089, 7.701, 15.428], [2.861, 3.278, 13.258], [7.151, 4.885, 13.74], [4.453, 6.181, 10.678], [4.735, 10.113, 13.08], [9.507, 1.728, 12.591], [6.573, 4.87, 8.445], [2.074, 9.091, 7.53], [9.462, 9.266, 12.186], [5.542, 0.698, 10.814], [4.778, 0.625, 15.519], [6.594, 2.62, 17.09], [8.324, 9.299, 11.015], [6.244, 4.941, 6.838], [4.938, 7.596, 6.88], [1.471, 7.997, 8.525], [6.199, 8.6, 7.152], [1.042, 6.544, 6.001], [1.518, 5.007, 5.717], [0.704, 3.779, 6.437], [9.934, 8.114, 18.703], [4.645, 10.281, 18.925], [6.247, 6.46, 20.799], [9.747, 3.937, 20.609], [5.831, 4.285, 18.169], [7.996, 5.344, 21.091], [7.992, 9.224, 22.545], [8.914, 1.39, 16.476], [6.246, 3.935, 20.607], [9.817, 9.579, 17.382], [2.746, 6.459, 20.801], [8.913, 4.348, 16.541], [4.496, 5.345, 21.091], [0.995, 0.097, 21.077], [7.999, 6.785, 22.611], [7.862, 4.926, 18.86], [9.745, 1.216, 20.791], [4.58, 2.641, 18.606], [9.887, 6.415, 17.646], [6.147, 6.63, 17.354], [0.349, 2.685, 18.346], [4.494, 9.224, 22.549], [4.496, 6.784, 22.614], [1.057, 5.261, 19.083], [6.243, 9.188, 20.596], [4.494, 3.971, 22.56], [9.746, 6.462, 20.789], [4.494, 1.529, 22.606], [9.746, 9.19, 20.594], [6.247, 7.934, 22.182], [2.704, 6.195, 18.265], [4.052, 7.827, 18.518], [2.746, 9.185, 20.595], [8.046, 6.375, 16.717], [9.824, 4.474, 18.369], [3.014, 0.999, 17.322], [5.845, 5.126, 12.813], [0.995, 5.345, 21.09], [9.746, 7.932, 22.176], [0.997, 3.971, 22.562], [0.995, 1.528, 22.608], [2.457, 6.53, 16.366], [2.746, 7.934, 22.182], [2.745, 1.211, 20.79], [1.08, 0.128, 19.004], [5.298, 1.065, 17.383], [9.746, 2.678, 22.189], [6.245, 2.677, 22.187], [3.737, 1.976, 13.003], [9.764, 0.933, 18.266], [7.994, 3.97, 22.564], [7.947, 7.822, 18.641], [2.744, 3.935, 20.606], [4.385, 5.306, 19.068], [2.33, 0.257, 14.501], [4.494, 0.095, 21.075], [0.991, 6.783, 22.611], [6.245, 1.212, 20.793], [8.305, 9.842, 15.931], [2.533, 2.619, 18.547], [7.995, 1.528, 22.61], [2.758, 9.468, 18.365], [2.57, 4.106, 17.384], [6.522, 9.823, 17.123], [1.457, 7.894, 18.613], [0.994, 9.223, 22.548], [1.061, 9.563, 13.598], [7.995, 0.098, 21.076], [4.591, 7.271, 15.138], [8.408, 7.944, 15.669], [6.024, 8.434, 18.519], [2.746, 2.677, 22.185], [5.61, 0.202, 14.265], [1.948, 0.906, 10.915], [4.834, 4.751, 16.434], [8.088, 0.437, 19.06], [2.829, 3.818, 14.747], [3.027, 9.129, 16.358], [3.375, 4.346, 16.013], [7.421, 3.348, 14.202], [3.213, 0.19, 15.766], [3.07, 1.267, 10.09], [1.966, -0.044, 12.08], [5.422, 6.154, 15.844], [3.244, 0.558, 13.156], [6.899, 5.744, 15.106], [9.876, 10.127, 14.582], [7.997, 2.888, 15.853], [8.738, 0.244, 13.211]]}, "run_times": ["melt and quench of 2 cells with the learned potential PET-MAD, 64 runs (161 atoms): 1,880 to 5,848 s each on 4 vCPUs (AMD EPYC, Intel Xeon).", "r²SCAN relaxation, 127 runs (161 atoms): 128 to 845 s each on 16 vCPUs (AMD EPYC, Intel Xeon).", "HSE06 single point, 4 runs (161 atoms): 317 to 617 s each on 16 vCPUs (AMD EPYC)."]}